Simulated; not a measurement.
{"formula": "Rb2S", "space_group": "Fm-3m", "property": "Seebeck coefficient against doping and temperature", "of": {"carriers": "holes"}, "method": {"name": "Boltzmann equation at a constant relaxation time, on r²SCAN's bands with spin–orbit coupling and without rVV10", "program": "The DFT code and BoltzTraP2 26.3.1", "known_error": "In our only tests with gaps over 1 eV in r²SCAN, on three oxides and TiCoSb, whose gaps reach 2.2 eV, it fell short of all 14 measured coefficients, typically by a third."}, "notes": ["BoltzTraP2 interpolated the bands from 55 k-points that symmetry leaves distinct, and misses further points near the edges by about 1 meV.", "Each mass is that of one parabolic band with as many holes and the same conductivity or Seebeck coefficient.", "While one sign of carrier conducts, the coefficient depends on how the relaxation time changes with energy, and not on its length. The second set of values has scattering in proportion to the density of states, which in doped crystals missed measurements by more, nearly always falling short, and sometimes had the wrong sign.", "Doping only moves the Fermi level in the static crystal's bands, which is crude at 10²¹ per cm³. Phonon drag and polarons are left out, and whether the crystal can be so doped or so heated isn't calculated.", "The remaining notes are on the crystal's structure and ground state.", "The gap in r²SCAN+rVV10 is typically 20 to 30% too narrow, by our tests."], "caution": "Some of these results are doubtful; see the notes after them.", "values": {"net_doping_per_cm3": [1e+18, 1e+19, 1e+20, 1e+21], "seebeck_coefficient_microvolt_per_K": {"300 K": [817, 618, 420, 222], "600 K": [870, 671, 473, 274], "900 K": [895, 696, 498, 299]}, "seebeck_coefficient_with_scattering_by_density_of_states_microvolt_per_K": {"300 K": [798, 600, 402, 206], "600 K": [855, 657, 459, 260], "900 K": [888, 690, 491, 293]}, "conductivity_over_relaxation_time_1e18_per_ohm_m_s": {"300 K": [0.0061, 0.061, 0.61, 5.9], "600 K": [0.0049, 0.049, 0.49, 4.8], "900 K": [0.004, 0.04, 0.4, 3.9]}, "fermi_level_below_the_valence_band_top_eV": {"300 K": [-0.19, -0.13, -0.07, -0.01], "600 K": [-0.43, -0.31, -0.19, -0.06], "900 K": [-0.68, -0.5, -0.32, -0.14]}, "conductivity_mass_in_electron_masses": {"300 K": [4.6, 4.6, 4.6, 4.8], "600 K": [5.7, 5.7, 5.8, 5.9], "900 K": [7.0, 7.0, 7.0, 7.2]}, "seebeck_mass_in_electron_masses": {"300 K": [12, 12, 12, 12], "600 K": [9.2, 9.2, 9.2, 8.9], "900 K": [7.4, 7.4, 7.4, 7.2]}, "highest_power_factor_over_relaxation_time_1e10_W_per_m_K2_s": {"300 K": 29, "600 K": 36, "900 K": 35}, "doping_at_that_power_factor_per_cm3": {"300 K": 1e+21, "600 K": 1e+21, "900 K": 1e+21}, "seebeck_coefficient_at_that_power_factor_microvolt_per_K": {"300 K": 222, "600 K": 274, "900 K": 299}, "gap_of_these_bands_eV": 2.41}, "structure": {"cell": {"a": 7.707}, "sites": [["Rb", "8c", 0.25, 0.25, 0.25], ["S", "4a", 0, 0, 0]], "relaxed_in": "r²SCAN+rVV10", "starting_structure": "a measured one from the Crystallography Open Database"}, "ground_state": {"method": "r²SCAN+rVV10", "program": "dft", "energy_above_hull_meV_per_atom": 0, "magnetic_order": "none"}, "notes_on_the_results": {"notes": ["The bands have a gap of 2.41 eV, against a gap of 2.41 eV without spin–orbit coupling. Without spin–orbit coupling the ground state has a narrower gap, of 2.28 eV, but these bands' own was kept.", "Within 0.3 eV of their top, the valence bands have maxima at X (one valley) and at X (3 valleys, 0.01 eV lower). Valleys with a barrier of under 15 meV between them count as one.", "The highest power factor is sought among the dopings of 10¹⁷ to 10²¹ per cm³ that give the coefficient the carriers' own sign, and leave the Fermi level within 0.5 eV of the gap. At 300, 600 and 900 K it is still rising at one of those limits."]}, "run_times": {"this_property": ["r²SCAN single point, 2 runs (3 atoms): 3 s (5×5×5 k-mesh) and 3 s (7×7×7 k-mesh) on 4 vCPUs (AMD EPYC).", "r²SCAN single point with band energies, 2 runs (3 atoms, 5×5×5 k-mesh): 4 s (bands at 6 k-points) and 5 s (bands at 33 k-points) on 4 vCPUs (AMD EPYC).", "r²SCAN+SOC single point with band energies, 3 runs (3 atoms, 5×5×5 k-mesh): from 5 s (bands at 10 k-points) to 11 s (bands at 61 k-points) on 4 vCPUs (AMD EPYC), summing to 24 s.", "BoltzTraP2, band interpolation and Boltzmann transport (3 atoms, 4 bands, 55 irreducible k-points): 6 s on 4 vCPUs (AMD EPYC).", "BoltzTraP2, band interpolation and search for valleys (3 atoms, 4 bands, 55 irreducible k-points): 2 s on 4 vCPUs (AMD EPYC).", "Together these used 3.1 vCPU-minutes."]}}